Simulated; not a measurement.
{"formula": "KSm(SO4)2·H2O", "space_group": "P2_1/c", "property": "surface energy and band edges", "of": {"face": "(1 0 0)", "termination": "O (out of OH), with O (out of SO) at 0.62 Å, S (out of SO) at 1.02 Å, O at 1.18 Å, H (out of OH) at 1.66 Å and O at 2.32 Å beneath it as cut"}, "method": {"name": "r²SCAN on a slab, with HSE06 for the band edges that are marked so", "program": "our DFT code", "known_error": "In our tests on ten faces, ionisation energies were on average 0.4 eV off in HSE06 and 0.8 in r²SCAN, and up to 1.1 and 1.7 too low (MgO), and seven faces' affinities 0.3 and 0.4 eV off on average, and up to 0.9 and 1.2; the surface energy is untested."}, "notes": ["The band edges are the crystal's own, and leave out the face's states in the gap.", "The cut isn't flat, but goes round some atoms.", "The cut breaks 13.8 K–O (2.78 to 3.16 Å) and 4.6 Sm–O (2.36 Å) bonds per nm², besides 4.6 H···O (2.02 Å) hydrogen bonds, for the two new faces together.", "The band edges leave out the 4f levels of Sm, which may really lie in the gap and set the ionisation energy or the affinity.", "The slab is bare and stoichiometric. A learned potential (PET-OMat) chose its cut and starting positions, from which r²SCAN relaxed it, with its middle held. A reconstruction may have been missed.", "The remaining notes are on the crystal's structure and ground state.", "Sm is calculated as trivalent, with its 4f electrons held in the core, so their moment and levels are left out. Its PAW file is pslibrary's, regenerated with an added f projector that was set by agreement with VASP.", "Sm's empty 4f level may really lie below the conduction band, and narrow the gap.", "The gap in r²SCAN is usually too narrow, unless a real 4f level lies inside it."], "caution": "Some of these results are doubtful; see the notes after them.", "structure": {"cell": {"a": 9.995, "b": 8.466, "c": 10.274, "beta": 118.54}, "sites": [["K", "4e", 0.2144, 0.1863, 0.1907], ["Sm", "4e", 0.265, 0.658, 0.033], ["H", "4e", 0.2765, 0.5166, 0.4301], ["H", "4e", 0.4064, 0.5018, 0.5923], ["S", "4e", 0.0499, 0.6307, 0.1766], ["S", "4e", 0.4794, 0.6832, 0.8896], ["O", "4e", 0.0539, 0.7447, 0.0683], ["O", "4e", 0.0695, 0.7124, 0.3111], ["O", "4e", 0.0988, 0.0502, 0.3896], ["O", "4e", 0.1774, 0.5185, 0.2129], ["O", "4e", 0.3048, 0.545, 0.5321], ["O", "4e", 0.3309, 0.6013, 0.8359], ["O", "4e", 0.4049, 0.079, 0.6143], ["O", "4e", 0.4603, 0.6813, 0.2904], ["O", "4e", 0.476, 0.2612, 0.959]], "relaxed_in": "r²SCAN", "starting_structure": "a calculated one from the Materials Project", "slab": {"atoms": 180, "thickness_A": 26.3, "surface_cell": {"a": 8.47, "b": 10.27, "gamma": 90.0}}}, "values": {"surface_energy_J_per_m2": 0.53, "ionisation_energy_eV": 8.92, "electron_affinity_eV": 2.54, "ionisation_energy_hse06_eV": 9.81, "electron_affinity_hse06_eV": 2.28, "gap_at_face_eV": 5.39, "filled_surface_states_above_valence_top_eV": 0.78, "empty_surface_states_below_conduction_bottom_eV": 0.21, "tensile_surface_stress_averaged_over_directions_N_per_m": 0.0, "outer_atoms_move_out_from_slab_middle_A": {"O": -0.67}}, "ground_state": {"method": "r²SCAN", "program": "our DFT code", "energy_above_hull_meV_per_atom": 2, "magnetic_order_without_4f_moments": "none"}, "notes_on_the_results": {"notes": ["The gap is wider than any in our tests, so the band edges may be off by more than in those."]}, "run_times": {"this_property": ["The learned potential PET-OMat, first guess at the structure, which DFT may not use (60 atoms): 20 s on 4 vCPUs (Intel Xeon).", "The learned potential PET-OMat, screening and relaxations of candidate slabs, 4 runs: from 4.1 min (at most 128 atoms, 1 face) to 26 min (at most 200 atoms, 5 faces) on 16 vCPUs (AMD EPYC), summing to 61 min.", "Our DFT code, r²SCAN relaxation in a fixed cell, 5 runs (4 k-points, cell with vacuum): from 86 s (120 atoms, 12 steps) to 2.6 min (120 atoms, 16 steps) on 16 vCPUs, summing to 9.8 min.", "Our DFT code, r²SCAN single point, 10 runs: from 10 s (60 atoms, 18 k-points) to 76 s (180 atoms, 4 k-points, cell with vacuum) on 16 vCPUs, summing to 5.9 min.", "Our DFT code, r²SCAN single point with band energies, 4 runs: from 6 s (60 atoms, 8 k-points, bands at 1 k-point) to 3.0 min (180 atoms, 4 k-points, bands at 14 k-points, cell with vacuum) on 16 vCPUs, summing to 6.0 min.", "Our DFT code, HSE06 single point with band energies (60 atoms, 8 k-points, bands at 1 k-point): 2.6 min on 32 vCPUs (AMD EPYC).", "Our DFT code, HSE06 single point, 2 runs (120 atoms, cell with vacuum): 99 min (2 k-points) and 3.4 h (4 k-points) on 32 vCPUs.", "Together these used 184 vCPU-hours.", "These runs were for 3 cuts of its faces together."]}}